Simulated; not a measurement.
{"formula": "SrAs", "space_group": "P-6m2", "property": "relaxed structure and formation energy", "method": {"name": "r²SCAN+rVV10", "program": "dft"}, "notes": ["A learned potential took the relaxation's first steps, and DFT finished it. No distortion of lower symmetry was looked for, except any that an order of spins or orbitals brings, so the crystal may be unstable against one.", "The hull is built from a list of measured and predicted phases of these elements, in the same method. Most of those were relaxed by a learned potential and then loosely by DFT, which in a few left the potential's cell as it was.", "A label such as Sr1 counts that element's sites, in the structure's order.", "The formation energy is relative to fcc Sr (ferromagnetic in r²SCAN+rVV10, unlike the real metal; the moments lower that metal by about 8 meV per Sr atom) and grey As."], "caution": "Some of these results are doubtful; see the notes after them.", "values": {"formation_energy_eV_per_atom": -1.266, "energy_above_hull_meV_per_atom": 31, "cohesive_energy_eV_per_atom": 3.77, "band_gap_eV": 0.19, "gap_is_direct": false, "least_direct_gap_eV": 1.02, "density_g_per_cm3": 4.4, "volume_Å3_per_atom": 30.66, "magnetic_order": "none", "dimensions_of_bonding": 3, "is_polar": false, "nearest_neighbours_Å": {"As–As": 2.63, "Sr–As": 3.09}, "neighbours": {"Sr1": "6 As at 3.09 Å", "Sr2": "6 As at 3.28 Å [distorted SrAs₆ trigonal prism]", "As": "1 As at 2.63 Å and 6 Sr (3 at 3.09 and 3 at 3.28 Å)"}, "lowest_mixture_of_other_formulas": [{"formula": "Sr5As4", "space_group": "Cmce", "share_of_atoms": 0.562, "formation_energy_eV_per_atom": -1.361, "structure_is_by_analogy": true}, {"formula": "Sr3As4", "space_group": "Fdd2", "share_of_atoms": 0.438, "formation_energy_eV_per_atom": -1.163, "structure_is_from": "the Materials Project"}], "energy_above_that_mixture_meV_per_atom": 9}, "structure": {"cell": {"a": 4.836, "c": 6.056}, "sites": [["Sr", "1a", 0, 0, 0], ["Sr", "1d", "1/3", "2/3", 0.5], ["As", "2i", "2/3", "1/3", 0.2167]], "relaxed_in": "r²SCAN+rVV10", "before_relaxation": {"source": "a calculated one from the Alexandria database", "space_group": "P-6m2", "cell": {"a": 4.882, "c": 6.053}, "sites": [["Sr", "1a", 0, 0, 0], ["Sr", "1d", "1/3", "2/3", 0.5], ["As", "2i", "2/3", "1/3", 0.2222]]}}, "notes_on_the_results": {"notes": ["With a gap as narrow as this crystal's, r²SCAN+rVV10 can put the wrong valley lowest, as it does in Ge.", "Through its 6 As, each Sr shares edges with 12 Sr, and corners with 6 Sr (Sr–As–Sr 174°).", "The crystal lies 31 meV per atom above another structure of this formula, one from the Materials Project in space group P-62m. That structure has a formation energy of −1.297 eV per atom and 30.6 Å³ per atom, and is listed with 12 atoms in its primitive cell. On its own mesh of k-points, that structure's gap is 0.3 eV in r²SCAN+rVV10 (a full calculation, which looks between those k-points, may find it up to 1 eV narrower, or closed). The Materials Project or the COD lists a sample in that space group.", "No moments survive from a start with parallel spins.", "The band gap is indirect, from Γ to A. The least direct gap lies at A.", "In r²SCAN+rVV10, a gap as narrow as this crystal's is often half the real one, or less."], "on_the_method": {"known_error": "On compounds with a large volume per atom in our tests, it missed measured formation enthalpies by 0.06 eV per atom and volumes by 1.7% on average. Its competing phases and elements may have used any of our builds. Put on one zero, their energies agreed within 0.13 meV per atom in nine of ten, but about one magnetic run in fifty ended in another state."}}, "run_times": {"relaxation_and_ground_state": ["The learned potential PET-MAD, first guess at the structure, which DFT may not use (4 atoms): 14 s on 4 vCPUs (AMD EPYC).", "r²SCAN+rVV10 single point, 2 runs (4 atoms): 8 s (100 k-points, spin-polarised) and 9 s (384 k-points) on 4 vCPUs (AMD EPYC).", "r²SCAN+rVV10 relaxation, 2 runs (4 atoms): 12 s (180 k-points, 6 steps) and 15 s (384 k-points, 5 steps) on 4 vCPUs (AMD EPYC).", "r²SCAN+rVV10 single point with band energies, 3 runs (4 atoms, 245 k-points): from 7 s (bands at 6 k-points) to 12 s (bands at 104 k-points) on 4 vCPUs (AMD EPYC), summing to 27 s.", "Together these used 5.7 vCPU-minutes."]}}